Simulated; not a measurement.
{"material": "perovskite CaTiO₃, as a (001) film at −3% biaxial strain", "wanted": "its permittivity, soft modes and gap, as a capacitor's dielectric", "series": ["perovskite ATiO₃, as a (001) film at −3% biaxial strain: A changes", "perovskite CaTiO₃, as a (001) film under biaxial strain: the strain changes", "perovskite CaMO₃, as a (001) film at −3% biaxial strain: M changes"], "method": "Plane-wave PAW DFT in VASP 6.6.1 (a patched build, r10), at 0 K and without spin, in a neutral periodic cell, Ca₄Ti₄O₁₂. It has a cutoff of 600 eV, mostly the GW potentials, a correction for Pulay stress, and 16 k-points, moved a quarter of a step off Γ. The learned potential PET-MAD searched for distortions from 34 shaken starts, in 2 orientations, and PBEsol relaxed its lowest 3 minima and went on from the lowest. Each functional relaxed the atoms and the lattice itself, and went on downhill wherever a vibration at Γ was unstable, alone or with a strain, whose stiffness was taken from the learned potential. So only distortions with this cell's period were tried. The film is a bulk cell with no surfaces, which can stretch and shear out of its plane. Its strain is counted from the stress-free cell's lattice in the same functional, made cubic at its own volume, and is positive in tension. Force constants are by central differences: along all 57 directions in PBEsol, and along the soft and polar ones (8 in r²SCAN+rVV10 and 12 in the LDA) in the others, with PBEsol's between the rest. Optical permittivities and Born charges are by perturbation theory, which VASP doesn't have for meta-GGAs. So each permittivity that is labelled r²SCAN+rVV10 has that functional's structure and forces, but PBEsol's optical part and Born charges on that structure. For fields of 1 MV/cm, the atoms are relaxed at fixed strain under the field's forces on their zero-field Born charges, with the symmetry that the field leaves. Gaps are on a finer mesh through Γ. A hybrid's is for the r²SCAN+rVV10 structure, as PBEsol's gap there plus the hybrid's change from it on a coarse mesh. The dielectric-dependent hybrid is PBE0 with its share of exact exchange set to 1 over PBEsol's mean optical permittivity there.", "definitions": "Permittivities are relative and at fixed strain, for one domain with classical ions at 0 K, and have no part from moving walls, hopping defects or carriers. a, b and c are the conventional axes of the ideal perovskite structure, as this cell deforms them. Where it shears them, values along a, b and c are along the three perpendicular directions that lie nearest to them. A mean is a third of the trace. A numerical range is for every force constant being 0.1 eV/Å² stiffer or softer, and a permittivity is given as over a value where a direction that carries a dipole is too flat to resolve. The permittivity between two fields is the change in electric displacement over the change in field, each applied to the relaxed cell. An axis's soft mode is the lowest transverse vibration that gives at least a tenth of the ions' permittivity along it, or else the one that gives most. Where several give about a tenth, a slight change in the forces can change which that is. Even with no strain, a film's plane can split equal vibrations, and so their share. A negative frequency is an imaginary one. A polar distortion is one that allows a polarisation which the ions on their ideal sites wouldn't, and may be only a dopant's off-centring. Shifts are from the nearest ideal sites, less the anions' mean shift. Their polarisation has no part from the electrons, and includes that of the atoms that move around a dopant or vacancy, which isn't ferroelectricity. Space groups hold within 0.012 Å, and coordinations are Hoppe's effective ones. A cell's framework is the bonds of the cations on Ti's sites, up to 1.3 times each one's mean length. The cell counts as its phase while it keeps most of the ideal framework's bonds, gains few others, and keeps roughly its shape, so it may be tilted, distorted, or rebuilt around a dopant.", "known_errors": ["Against measurements, where the first method is judged by marks that were set beforehand. In these checks alone, a cell with any polar distortion counts as having a 1/ε of 0, since none of the measured crystals is ferroelectric.", "1/ε of titanates and KTaO₃ at room temperature, in r²SCAN+rVV10, PBEsol and the LDA: 5 values are off by a mean 46%, 61% and 32%, or with signs −43%, −61% and −12% (mark 20%). That misses. Scored again afterwards, with each polar cell's own permittivity: 5 values are off by a mean 36%, 42% and 32%, or with signs −33%, −41% and −12%.", "1/ε of rutile, titanates and BaZrO₃ under 50 K, in r²SCAN+rVV10, PBEsol and the LDA: 6 values are off by a mean 32%, 49% and 31%, or with signs −27%, −49% and −2.7% (mark 20%). That misses.", "1/ε between undoped oxides or their axes, in r²SCAN+rVV10, PBEsol and the LDA: 20 changes are off by 23%, 24% and 26% of their mean size (mark 50%); the sign is right in 20, 20 and 20 of 20 (mark 80%). That passes. Scored again afterwards, with each polar cell's own permittivity: 20 changes are off by 24%, 26% and 26% of their mean size; the sign is right in 20, 19 and 20 of 20.", "Whether a crystal, alloy or strained film is ferroelectric when cold, in r²SCAN+rVV10, PBEsol and the LDA: it's right in 17, 15 and 17 of 19 (mark 80%). That passes.", "Anatase's soft mode under strain, with no measurement on strained rutile, in r²SCAN+rVV10, PBEsol and the LDA: 3 changes are off by 113%, 121% and 62% of their mean size (mark 50%); the sign is right in 3, 3 and 3 of 3 (mark 100%). That misses.", "SrTiO₃'s permittivity between ±1 MV/cm at room temperature, from a fit that is probably extrapolated, and which of two directions in rutile a field lowers more, in r²SCAN+rVV10, PBEsol and the LDA: 1 value is off by 39%, 54% and 17%, or with signs 39%, 54% and 17% (mark 30%); the sign is right in 1, 1 and 1 of 1 (mark 100%). That misses.", "Undoped oxides' soft modes at room temperature, in r²SCAN+rVV10, PBEsol and the LDA: 11 values are off by a mean 17%, 27% and 15%, or with signs −14%, −27% and −9% (mark 15%). That misses.", "Lattice constants from rutile to RuO₂, IrO₂ and SnO₂, in r²SCAN+rVV10, PBEsol and the LDA: 6 changes are off by 10%, 17% and 16% of their mean size (mark 20%); the sign is right in 6, 6 and 6 of 6 (mark 100%). That passes.", "Undoped oxides' lattice constants at room temperature, in r²SCAN+rVV10, PBEsol and the LDA: 12 values are off by a mean 0.2%, 0.3% and 1.2%, or with signs −0.2%, −0.3% and −1.2% (mark 0.5%). That passes.", "Undoped oxides' optical permittivity, which for the first method is PBEsol's on its structure, in r²SCAN+rVV10, PBEsol and the LDA: 7 values are off by a mean 15%, 16% and 15%, or with signs 15%, 16% and 15% (mark 10%). That misses.", "Undoped oxides' gaps, mostly optical ones, in HSE06, the dielectric-dependent hybrid, r²SCAN+rVV10, PBEsol and the LDA: 18 values are off by a mean 8%, 6%, 29%, 42% and 40%, or with signs −2.6%, 3.0%, −29%, −42% and −40% (mark 10%); 11 changes are off by 38%, 20%, 38%, 48% and 43% of their mean size (mark 50%); the sign is right in 10, 11, 10, 9 and 10 of 11 (mark 80%). That passes.", "Undoped CaTiO₃'s permittivity in r²SCAN+rVV10 is about 290 to 590 along its axes, against a measured 170 at room temperature (quoted by Železný and others).", "A ferroelectric cell's permittivity is that of one frozen domain. So a dopant or strain that makes it more polar can lower it here, and yet raise it at room temperature, by bringing the Curie point nearer. No such permittivity has a check against measurements.", "A finer k-mesh moved a soft mode's force constant by up to 0.1 eV/Å² in rutile, anatase and SrTiO₃, which is about 3% of a permittivity of 100, and 30% of one of 1,000. Equivalent axes can differ by as much. Four cases were repeated whole on finer meshes, which moved their gaps by under 1%.", "In the first 63 repeats in Quantum ESPRESSO, with other potentials, PBEsol's 1/ε differed by a median 3%. Soft crystals differed more: KTaO₃'s permittivity was about 330 here and 2,500 there, and BaO's 109 and 75.", "The learned potential slightly favours polar forms. Of the first 135 cells that were searched again from another seed, two ended lower, by 1 and 4 meV per formula unit. "], "doubts": ["Some of these results are doubtful; see the notes after them."], "static_permittivity_normal_to_the_film": {"r²SCAN+rVV10": 42.5, "PBEsol": 37.8, "LDA": 54.1}, "static_permittivity_along_a_b_c": {"r²SCAN+rVV10": [53.6, 54.7, 42.5], "PBEsol": [55.9, 57.3, 37.8], "LDA": [49.1, 52.4, 54.1]}, "mean_static_permittivity": {"r²SCAN+rVV10": 50.3, "PBEsol": 50.3, "LDA": 51.9}, "optical_permittivity_along_a_b_c": {"PBEsol on the r²SCAN+rVV10 structure": [6.13, 6.12, 5.59], "PBEsol": [6.1, 6.09, 5.52], "LDA": [6.22, 6.2, 5.77]}, "normal to the film": {"static_permittivity's_numerical_range": {"r²SCAN+rVV10": [41.4, 43.7], "PBEsol": [36.9, 38.8], "LDA": [52.6, 55.8]}, "permittivity_between_fields_of_±1_MV_per_cm": {"r²SCAN+rVV10": 43.6, "PBEsol": 37.8, "LDA": 59.7}, "polarisation_gained_in_each_field_uC_per_cm2": {"r²SCAN+rVV10": [3.34, 4.21], "PBEsol": [3.02, 3.49], "LDA": [4.09, 6.31]}, "energy_stored_in_each_field_J_per_cm3": {"r²SCAN+rVV10": [1.61, 2.21], "PBEsol": [1.47, 1.77], "LDA": [1.96, 3.52]}}, "soft_mode_along_a_b_c_per_cm": {"r²SCAN+rVV10": [153, 159, 132], "PBEsol": [149, 153, 130], "LDA": [225, 168, 136]}, "its_share_of_the_ions'_permittivity": {"r²SCAN+rVV10": [0.1, 0.17, 0.27], "PBEsol": [0.1, 0.19, 0.27], "LDA": [0.53, 0.12, 0.35]}, "the_cell's_lowest_and_highest_optical_vibration_per_cm": {"PBEsol": [122, 836]}, "gap_eV": {"r²SCAN+rVV10": 3.15, "PBEsol": 2.74, "LDA": 2.66, "HSE06": 4.31, "dielectric-dependent hybrid": 4.29}, "dielectric-dependent_hybrid's_share_of_exact_exchange": 0.168, "space_group": {"r²SCAN+rVV10": "Pm, with a polar distortion", "PBEsol": "Pm, with a polar distortion", "LDA": "Pm, with a polar distortion"}, "a_b_c_A": {"r²SCAN+rVV10": [3.694, 3.694, 3.938], "PBEsol": [3.69, 3.69, 3.941], "LDA": [3.654, 3.654, 3.885]}, "angles_deg": {"r²SCAN+rVV10": [90.0, 90.9, 90.0], "PBEsol": [90.0, 91.0, 90.0], "LDA": [90.0, 91.1, 90.0]}, "volume_per_formula_unit_A3": {"r²SCAN+rVV10": 53.74, "PBEsol": 53.63, "LDA": 51.85}, "mean_polar_shift_of_Ti_along_a_b_c_A": {"r²SCAN+rVV10": [-0.002, 0.0, 0.13], "PBEsol": [0.0, 0.0, 0.142], "LDA": [-0.001, 0.0, 0.108]}, "polarisation_of_the_ions'_shifts_by_formal_charges_uC_per_cm2": {"r²SCAN+rVV10": 19.7, "PBEsol": 21.5, "LDA": 16.6}, "mean_angle_at_the_anions_that_join_octahedra_deg": {"r²SCAN+rVV10": 152.5, "PBEsol": 151.9, "LDA": 151.4}, "as_a_film": {"normal_along_a_b_c": [0.01, 0.0, 1.0], "mean_stress_in_the_plane_GPa": {"r²SCAN+rVV10": -10.8, "PBEsol": -10.0, "LDA": -11.3}, "energy_over_the_stress-free_cell_meV_per_formula_unit": {"r²SCAN+rVV10": 112.0, "PBEsol": 103.2, "LDA": 113.2}}, "what_explains_them_in_r²SCAN+rVV10": {"by_element": {"Ca": {"mean_bond_A": 2.42, "shortest_bond_A": 2.257, "coordination": 7.4, "largest_shift_A": 0.33, "mean_PBEsol_born_charge_along_a_b_c_e": [2.42, 2.39, 2.55]}, "Ti": {"mean_bond_A": 1.919, "shortest_bond_A": 1.868, "coordination": 5.6, "largest_shift_A": 0.13, "mean_PBEsol_born_charge_along_a_b_c_e": [6.87, 6.89, 5.69]}, "O": {"largest_shift_A": 0.49, "mean_PBEsol_born_charge_along_a_b_c_e": [-3.1, -3.09, -2.75]}}, "framework's_bonds": {"ideal": 24, "lost": 0, "new": 0}, "valence_edge": {"over_the_mean_potential_at_the_oxygen_cores_eV": 121.84, "elements'_shares": {"O": 0.94, "Ti": 0.05}}, "conduction_edge": {"over_the_mean_potential_at_the_oxygen_cores_eV": 125.0, "elements'_shares": {"Ti": 0.94}}}, "changes": {"from": "perovskite CaTiO₃, as a (001) film at 0% biaxial strain", "1000 over the static permittivity normal to the film": {"r²SCAN+rVV10": 21.5, "PBEsol": 25.8, "LDA": 13.5, "methods_agree_on_the_sign": "yes"}, "1000 over the mean static permittivity": {"r²SCAN+rVV10": 17.6, "PBEsol": 19.0, "LDA": 14.1, "methods_agree_on_the_sign": "yes"}, "the permittivity between fields of ±1 MV/cm normal to the film": {"r²SCAN+rVV10": -145.4, "PBEsol": -168.2, "LDA": -85.3, "methods_agree_on_the_sign": "yes"}, "the gap, in eV": {"r²SCAN+rVV10": 0.31, "PBEsol": 0.32, "LDA": 0.24, "HSE06": 0.34, "dielectric-dependent hybrid": 0.42, "methods_agree_on_the_sign": "yes"}}, "second_code": {"method": "PBEsol in Quantum ESPRESSO 7.5, with PseudoDojo's norm-conserving potentials at 100 Ry, on VASP's PBEsol structure and k-points. It has its own optical permittivity, Born charges and forces, with the ions free only along VASP's responses to fields. A negative inverse means that this structure is unstable there.", "1000_over_each_principal_static_permittivity": {"VASP": [17.5, 17.9, 26.5], "Quantum ESPRESSO": [18.0, 18.5, 26.9]}, "mean_optical_permittivity": {"VASP": 5.91, "Quantum ESPRESSO": 5.84}, "its_pressure_less_VASP's_GPa": -0.4}, "r²SCAN+rVV10_structure": {"cell_A": [[3.636, 0.0, 3.937], [-3.753, 0.0, 3.937], [0.0, -7.389, 0.0]], "fractional_positions": {"Ca": "0.0095 0.0524 0.5000; 0.0026 0.9625 0.0000; 0.4892 0.5432 0.5000; 0.5120 0.4598 0.0000", "Ti": "0.0082 0.5146 0.7471; 0.0082 0.5146 0.2529; 0.5147 0.0081 0.7513; 0.5147 0.0081 0.2487", "O": "0.9099 0.4847 0.5000; 0.0802 0.5026 0.0000; 0.2850 0.2841 0.6988; 0.5832 0.9637 0.5000; 0.2850 0.2841 0.3012; 0.4147 0.0292 0.0000; 0.2030 0.7843 0.7119; 0.2030 0.7843 0.2881; 0.7838 0.2045 0.7874; 0.7045 0.7054 0.7989; 0.7838 0.2045 0.2126; 0.7045 0.7054 0.2011"}}, "notes_on_the_results": {"doubts": ["In r²SCAN+rVV10, PBEsol and the LDA the cell is polar, so its permittivity may be a frozen ferroelectric's, and far from that at room temperature."]}, "run_times": ["a search with the learned potential PET-MAD, 2 runs (20 atoms): 71 to 93 s each on 16 vCPUs (AMD EPYC, Intel Xeon).", "PBEsol permittivity and Born charges by perturbation theory in Quantum ESPRESSO (20 atoms): 1,380 s on 16 vCPUs (AMD EPYC).", "PBEsol forces on displaced atoms in Quantum ESPRESSO, 3 runs (20 atoms): 333 to 472 s each on 16 vCPUs (AMD EPYC, Intel Xeon)."]}